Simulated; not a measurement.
{"formula": "RbRu2O8", "space_group": "R-3m", "property": "magnetic ordering temperature, exchange couplings and magnons", "method": {"name": "r²SCAN linear response, with a classical Monte Carlo", "program": "The DFT code and UppASD 6.0.2"}, "notes": ["These values belong to the calculated collinear order, which may well not be the real one, and another order would have others.", "The spins are turned slightly, with all the electrons free to relax, and the energy is mapped on E = −Σ J e·e over pairs of unit vectors, so a positive J favours parallel spins.", "The Curie–Weiss temperature is much rougher than an ordering temperature, and can have the wrong sign where couplings compete.", "A coupling's neighbours are the number of such pairs that an atom of its first site has, on average.", "The remaining notes are on the crystal's structure and ground state.", "Without a U, r²SCAN can turn an insulating oxide or halide with moments into a metal.", "r²SCAN can give a metal moments that are too large, or that the real one lacks, and can choose the wrong order."], "caution": "Some of these results are doubtful; see the notes after them.", "structure": {"cell": {"a": 5.73, "c": 20.168}, "sites": [["Rb", "3a", 0, 0, 0], ["Ru", "6c", 0, 0, 0.2311], ["O", "6c", 0, 0, 0.1463], ["O", "18h", 0.1608, 0.8392, 0.2604]], "relaxed_in": "r²SCAN", "starting_structure": "a calculated one from the Alexandria database"}, "values": {"curie_temperature_K": 81, "mean_field_temperature_K": 107, "curie_weiss_temperature_K": 107, "model_keeps_the_order": true, "magnon_bandwidth_meV": 174, "spin_wave_stiffness_meV_Å2": 407, "exchange_stiffness_pJ_per_m": 0.85, "mean_spins_with_what_they_induce_μB": {"Ru": 0.5}, "chief_couplings": [{"pair": "Ru–Ru", "distance_Å": 4.21, "neighbours": 3, "J_meV": 4.54}, {"pair": "Ru–Ru", "distance_Å": 5.29, "neighbours": 3, "J_meV": 2.31}, {"pair": "Ru–Ru", "distance_Å": 5.73, "neighbours": 6, "J_meV": 1.07}, {"pair": "Ru–Ru", "distance_Å": 7.8, "neighbours": 3, "J_meV": 0.47}]}, "ground_state": {"method": "r²SCAN", "program": "dft", "energy_above_hull_meV_per_atom": 42, "magnetic_order": "ferromagnetic"}, "notes_on_the_results": {"notes": ["No d or f shell in it has a moment of over 0.25 μB, so the model takes the atoms with the largest moments for its spins. Such moments needn't act as rigid spins, so its temperatures may be far off.", "An oxide or a halide without a gap is often a false metal, whose couplings can be far from the real crystal's.", "In this calculation it is a metal.", "All of one atom's couplings add up to: Ru +27.5 meV. The model fades them out between 12 and 24 Å, and each sum is of the faded ones, though the chief couplings are given whole.", "In the model this order is stable against every small turn, so no spiral, canting or other order lies lower.", "Moments this small change their size as they turn, which the model leaves out, so the temperatures may be wrong by a factor of two or more.", "The magnons are from linear spin-wave theory without anisotropy. The higher magnons would be broadened by the electrons' spin flips. The model holds these small moments at a fixed size, so its magnons may be far off.", "The response is on a k-mesh of 486 points, with a smearing of 0.1 eV.", "A metal's distant couplings converge slowly. In our test on 142 metals of up to 16 atoms, by the force theorem, a k-mesh 1.5 times as fine, with the couplings faded out by 36 Å, changed the mean-field temperature by a median 1%. It changed those stiffnesses and magnon speeds that we would give as values by a median 3%, and one in ten by over 14%, and it reversed the order's stability against small turns in 9 of the metals.", "The remaining notes are on the crystal's structure and ground state.", "The crystal's relaxation moved far from the starting structure.", "The crystal's relaxation began in space group C2/m with 11 atoms in the primitive cell, and ended within 0.03 Å of the higher symmetry of space group R-3m.", "The ground state's Fermi level lies about 0.2 eV above a gap of about 2.5 eV, with 1 electron between them for every 11 atoms."]}, "run_times": {"this_property": ["r²SCAN single point (11 atoms, 72 k-points, spin-polarised, light settings): 4 s on 4 vCPUs (AMD EPYC).", "r²SCAN single point with exchange couplings (11 atoms, 486 k-points, spin-polarised): 5.9 min on 8 vCPUs (Intel Xeon).", "UppASD, classical Heisenberg Monte Carlo temperature scan with the model's ground state and spin waves (2 spins and 599 couplings per cell, supercells of some thousands of spins): 5.8 min on 2 vCPUs (AMD EPYC).", "Together these used 59 vCPU-minutes."]}}